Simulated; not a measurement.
{"formula": "AgAsTeO6", "space_group": "P-31c", "property": "point defect", "of": {"defect": "interstitial H"}, "method": {"name": "HSE06 supercell at one k-point, with the atoms held where r²SCAN left them after a search in PBEsol, and corrected for its size", "program": "VASP 6.6.1, with our DFT code for the band gap and the permittivities, and pydefect 0.10.1 for the correction"}, "notes": ["Charges from +1 to −1 were calculated, in a supercell of 72 atoms whose images lie 10.0 Å apart. There, at one mean-value k-point, away from Γ, VASP relaxed twelve defect structures with PBEsol, and then, with r²SCAN, the best at each charge that the defect held. A relaxation stops, often at its first step in the second functional, once it is predicted to gain under 4 meV more in the first or 8 meV in the second, and that gain is counted. One that runs out of steps may have up to 50 meV left. The size correction (after Kumagai and Oba) uses a static permittivity of 6.1 to 10.9 by axis.", "Only its likeliest places were calculated, so a lower one may have been missed. Only the nearest neighbours are listed, so longer bonds may be left out.", "The remaining notes are on the crystal's structure and ground state.", "r²SCAN puts Cu's and Ag's filled d levels too high, so such a compound's gap is typically 0.8 to 1.5 eV too narrow, and can close."], "caution": "Some of these results are doubtful; see the notes after them.", "values": {"host_band_gap_eV": 2.11, "stable_charges": null, "transition_levels": [{"charges": "+1/-1", "above_valence_band_eV": null, "below_conduction_band_eV": null}]}, "structure": {"cell": {"a": 5.023, "c": 10.606}, "sites": [["Ag", "2b", 0, 0, 0], ["As", "2c", "1/3", "2/3", 0.25], ["Te", "2d", "2/3", "1/3", 0.25], ["O", "12i", 0.0135, 0.3848, 0.1504]], "relaxed_in": "r²SCAN", "starting_structure": "a calculated one from the Alexandria database"}, "ground_state": {"method": "r²SCAN", "program": "our DFT code", "energy_above_hull_meV_per_atom": 0, "magnetic_order": "none"}, "notes_on_the_results": {"notes": ["VASP then ran HSE06 on two of the defect's structures and on the perfect cell, with the atoms held. Those are the states that were stable in r²SCAN or might become so, and the hybrid hasn't tested any other charge. The valence-band top is the perfect cell's highest level, moved by r²SCAN's step from its k-point to the true top, and the gap of 2.1 eV is HSE06's by our DFT code. These values leave out spin–orbit coupling, which narrows the ground state's gap by 0.05 eV.", "As the Fermi level rises through the gap, the defect's charge seems to go from +1 to −1. (+1/−1) isn't settled: at a charge of 0, the search for a trapped electron found only one that has at most a quarter of its orbital on any one atom, and whose depth this method can't give. Whatever that state's energy, the charges +1 and −1 cross 1.88 eV above the valence-band top and 0.23 eV below the conduction-band bottom, so the donor level is at least that deep. The charge of −1 may not be stable at all, since the state at a charge of 0 may lie lower.", "Counting from the valence-band top, the study from r²SCAN's energies, in the same gap, has (+1/−1) unsettled at 1.94 eV.", "At a charge of +1, it has 1 O at 1.00 Å. At a charge of −1, it has 1 O at 0.97 Å, and one O atom has moved 0.7 Å towards it."], "on_the_method": {"known_error": "This sort of defect wasn't checked systematically, but donors' levels deeper than 0.1 eV were 0.3 eV from measured ones on average, and anion vacancies' 0.5 eV."}}, "run_times": {"this_property": ["Our DFT code, r²SCAN single point (18 atoms, 48 k-points): 11 s on 4 vCPUs (Intel Xeon).", "Our DFT code, HSE06 single point with band energies (18 atoms, 75 k-points, bands at 3 k-points): 97 s on 16 vCPUs (Intel Xeon).", "Our DFT code, r²SCAN single point with band energies (18 atoms, 108 k-points, bands at 4 k-points): 17 s on 4 vCPUs (Intel Xeon).", "Our DFT code, r²SCAN DFPT Γ-point phonons, permittivity and Born charges with their ground state (18 atoms, 108 k-points, further k-points of its own for the field's response): 1.8 min on 16 vCPUs (Intel Xeon).", "pydefect, finite-size charge corrections, 17 runs: 2 to 4 s each on 4 vCPUs (AMD EPYC), summing to 44 s.", "Its runs, timed or not, include those on the perfect crystal, and the semilocal search for the defect's structures."]}}